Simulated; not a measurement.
{"series": "on several surfaces: first Zr(NEtMe)₄ binds at X–H and loses NEtMe as HNEtMe; and in this step N₂H₄ replaces the grafted group's NEtMe with NHNH₂, releasing HNEtMe", "what_changes": "the surface", "about": "These values are gathered from the members' own records, and the series may have further members that aren't given here. A pair of members is compared in the methods that have both. The methods disagree on it if two put it in opposite orders, each by more than any stated margin, and it's otherwise too close to tell if one is within that margin. Signs are counted likewise. A percentage is null where the mean size is within the margin. Agreement between methods doesn't show that they're right.", "quantities": [{"quantity": "the barrier from the lowest earlier minimum on the surface to the saddle, in eV", "methods_and_checks": ["Plane-wave PAW DFT on slabs in VASP 6.6.1, with no zero-point terms. A learned potential proposed the structures, r²SCAN+rVV10 converged them, and any other method is a single point on those. This sort of step missed our check against measurements. Against 4 measured apparent activation energies, of silanes with silica's OH and of water with Al–CH₃, with zero-point terms added, r²SCAN+rVV10 was off by 0.27 eV on average (31% of their mean size), and too low in 2. On the same structures the error was 0.26 eV (30%) in HSE06-D3(BJ), 0.28 eV (33%) in rev-vdW-DF2, 0.48 eV (56%) in RPBE. Of 5 differences over 0.3 eV between those cases, r²SCAN+rVV10 had the right sign in 3, and was off by 0.45 eV (55%) on average. One reference was measured in supercritical CO₂, and one is our slope through two measured rates. No barrier of a metal precursor, or on a nitride, was checked. As a rough test of energies, one molecule's ligand exchanges in r²SCAN+rVV10 released this share of a whole cycle's measured heat, which includes the film's condensation: 72% for Al₂O₃. These checks, and any counts of repeated searches, are from calculations in our DFT code, another code. On our DFT code's structures for 81 cases, VASP's barriers and energies differed from that code's by a mean 0.016 eV in r²SCAN+rVV10 (1.4% of their mean size), by 0.009 eV or less in HSE06-D3(BJ) and RPBE (under 1%), and by 0.031 eV in rev-vdW-DF2 (3%). In the 38 quickest of 64 cases that were repeated whole, r²SCAN+rVV10's values differed by a median 0.013 eV (1%). But three of those searches ended with another path or site, and had values up to fourfold, or 1.5 eV, apart. RPBE has no dispersion term, so can put a state that dispersion binds, as it does a large adsorbed molecule, far too high. The methods' agreement is therefore also counted without it. A value “on a cluster” is a hybrid's on the slab, corrected to the named method on a cluster that is cut from it, and so isn't independent of that hybrid's."], "members": [{"member": "α-cristobalite SiO₂(101) with 4.9 single silanols per nm²", "note": "Its own record lists a doubt.", "r²SCAN+rVV10": 0.7, "HSE06-D3(BJ)": 0.81, "rev-vdW-DF2": 0.77, "RPBE": 0.96, "ωB97M-V on a cluster": 0.84}, {"member": "β-Si₃N₄(0001) with 6.0 NH₂ and 6.0 NH per nm²", "r²SCAN+rVV10": 1.21, "HSE06-D3(BJ)": 1.29, "rev-vdW-DF2": 1.18, "RPBE": 1.13, "ωB97M-V on a cluster": 1.33}], "agreement": {"margin": 0.03, "all methods but RPBE and ωB97M-V on a cluster": {"on_each_member's_sign": {"agree": 2, "disagree": 0}, "on_each_pair's_order": {"agree": 1, "disagree": 0}}, "all methods": {"on_each_member's_sign": {"agree": 2, "disagree": 0}, "on_each_pair's_order": {"agree": 1, "disagree": 0}}, "HSE06-D3(BJ) against r²SCAN+rVV10": {"on_each_member's_sign": {"agree": 2, "disagree": 0}, "on_each_pair's_order": {"agree": 1, "disagree": 0}, "mean_difference": 0.095, "mean_absolute_difference_as_percent_of_the_mean_size": 9.9, "mean_absolute_difference_in_changes_between_members_as_percent_of_their_mean_size": 5.9}, "rev-vdW-DF2 against r²SCAN+rVV10": {"on_each_member's_sign": {"agree": 2, "disagree": 0}, "on_each_pair's_order": {"agree": 1, "disagree": 0}, "mean_difference": 0.02, "mean_absolute_difference_as_percent_of_the_mean_size": 5.2, "mean_absolute_difference_in_changes_between_members_as_percent_of_their_mean_size": 19.6}, "RPBE against r²SCAN+rVV10": {"on_each_member's_sign": {"agree": 2, "disagree": 0}, "on_each_pair's_order": {"agree": 1, "disagree": 0}, "mean_difference": 0.09, "mean_absolute_difference_as_percent_of_the_mean_size": 17.8, "mean_absolute_difference_in_changes_between_members_as_percent_of_their_mean_size": 66.7}, "ωB97M-V on a cluster against r²SCAN+rVV10": {"on_each_member's_sign": {"agree": 2, "disagree": 0}, "on_each_pair's_order": {"agree": 1, "disagree": 0}, "mean_difference": 0.13, "mean_absolute_difference_as_percent_of_the_mean_size": 13.6, "mean_absolute_difference_in_changes_between_members_as_percent_of_their_mean_size": 3.9}}}, {"quantity": "the largest rise on the whole way from the reactants to the products, any desorption included, in eV", "methods_and_checks": ["Plane-wave PAW DFT on slabs in VASP 6.6.1, with no zero-point terms. A learned potential proposed the structures, r²SCAN+rVV10 converged them, and any other method is a single point on those. This sort of step missed our check against measurements. Against 4 measured apparent activation energies, of silanes with silica's OH and of water with Al–CH₃, with zero-point terms added, r²SCAN+rVV10 was off by 0.27 eV on average (31% of their mean size), and too low in 2. On the same structures the error was 0.26 eV (30%) in HSE06-D3(BJ), 0.28 eV (33%) in rev-vdW-DF2, 0.48 eV (56%) in RPBE. Of 5 differences over 0.3 eV between those cases, r²SCAN+rVV10 had the right sign in 3, and was off by 0.45 eV (55%) on average. One reference was measured in supercritical CO₂, and one is our slope through two measured rates. No barrier of a metal precursor, or on a nitride, was checked. As a rough test of energies, one molecule's ligand exchanges in r²SCAN+rVV10 released this share of a whole cycle's measured heat, which includes the film's condensation: 72% for Al₂O₃. These checks, and any counts of repeated searches, are from calculations in our DFT code, another code. On our DFT code's structures for 81 cases, VASP's barriers and energies differed from that code's by a mean 0.016 eV in r²SCAN+rVV10 (1.4% of their mean size), by 0.009 eV or less in HSE06-D3(BJ) and RPBE (under 1%), and by 0.031 eV in rev-vdW-DF2 (3%). In the 38 quickest of 64 cases that were repeated whole, r²SCAN+rVV10's values differed by a median 0.013 eV (1%). But three of those searches ended with another path or site, and had values up to fourfold, or 1.5 eV, apart. RPBE has no dispersion term, so can put a state that dispersion binds, as it does a large adsorbed molecule, far too high. The methods' agreement is therefore also counted without it. A value “on a cluster” is a hybrid's on the slab, corrected to the named method on a cluster that is cut from it, and so isn't independent of that hybrid's."], "members": [{"member": "α-cristobalite SiO₂(101) with 4.9 single silanols per nm²", "note": "Its own record lists a doubt.", "r²SCAN+rVV10": 0.7, "HSE06-D3(BJ)": 0.81, "rev-vdW-DF2": 0.77, "RPBE": 0.96, "ωB97M-V on a cluster": 0.84}, {"member": "β-Si₃N₄(0001) with 6.0 NH₂ and 6.0 NH per nm²", "r²SCAN+rVV10": 1.21, "HSE06-D3(BJ)": 1.29, "rev-vdW-DF2": 1.18, "RPBE": 1.13, "ωB97M-V on a cluster": 1.33}], "agreement": {"margin": 0.03, "all methods but RPBE and ωB97M-V on a cluster": {"on_each_member's_sign": {"agree": 2, "disagree": 0}, "on_each_pair's_order": {"agree": 1, "disagree": 0}}, "all methods": {"on_each_member's_sign": {"agree": 2, "disagree": 0}, "on_each_pair's_order": {"agree": 1, "disagree": 0}}, "HSE06-D3(BJ) against r²SCAN+rVV10": {"on_each_member's_sign": {"agree": 2, "disagree": 0}, "on_each_pair's_order": {"agree": 1, "disagree": 0}, "mean_difference": 0.095, "mean_absolute_difference_as_percent_of_the_mean_size": 9.9, "mean_absolute_difference_in_changes_between_members_as_percent_of_their_mean_size": 5.9}, "rev-vdW-DF2 against r²SCAN+rVV10": {"on_each_member's_sign": {"agree": 2, "disagree": 0}, "on_each_pair's_order": {"agree": 1, "disagree": 0}, "mean_difference": 0.02, "mean_absolute_difference_as_percent_of_the_mean_size": 5.2, "mean_absolute_difference_in_changes_between_members_as_percent_of_their_mean_size": 19.6}, "RPBE against r²SCAN+rVV10": {"on_each_member's_sign": {"agree": 2, "disagree": 0}, "on_each_pair's_order": {"agree": 1, "disagree": 0}, "mean_difference": 0.09, "mean_absolute_difference_as_percent_of_the_mean_size": 17.8, "mean_absolute_difference_in_changes_between_members_as_percent_of_their_mean_size": 66.7}, "ωB97M-V on a cluster against r²SCAN+rVV10": {"on_each_member's_sign": {"agree": 2, "disagree": 0}, "on_each_pair's_order": {"agree": 1, "disagree": 0}, "mean_difference": 0.13, "mean_absolute_difference_as_percent_of_the_mean_size": 13.6, "mean_absolute_difference_in_changes_between_members_as_percent_of_their_mean_size": 3.9}}}, {"quantity": "the saddle's energy from the gas, in eV"}, {"quantity": "the adsorption energy, in eV", "methods_and_checks": ["Plane-wave PAW DFT on slabs in VASP 6.6.1, with no zero-point terms. A learned potential proposed the structures, r²SCAN+rVV10 converged them, and any other method is a single point on those. This sort of step missed our check against measurements. Against 4 measured apparent activation energies, of silanes with silica's OH and of water with Al–CH₃, with zero-point terms added, r²SCAN+rVV10 was off by 0.27 eV on average (31% of their mean size), and too low in 2. On the same structures the error was 0.26 eV (30%) in HSE06-D3(BJ), 0.28 eV (33%) in rev-vdW-DF2, 0.48 eV (56%) in RPBE. Of 5 differences over 0.3 eV between those cases, r²SCAN+rVV10 had the right sign in 3, and was off by 0.45 eV (55%) on average. One reference was measured in supercritical CO₂, and one is our slope through two measured rates. No barrier of a metal precursor, or on a nitride, was checked. As a rough test of energies, one molecule's ligand exchanges in r²SCAN+rVV10 released this share of a whole cycle's measured heat, which includes the film's condensation: 72% for Al₂O₃. These checks, and any counts of repeated searches, are from calculations in our DFT code, another code. On our DFT code's structures for 81 cases, VASP's barriers and energies differed from that code's by a mean 0.016 eV in r²SCAN+rVV10 (1.4% of their mean size), by 0.009 eV or less in HSE06-D3(BJ) and RPBE (under 1%), and by 0.031 eV in rev-vdW-DF2 (3%). In the 38 quickest of 64 cases that were repeated whole, r²SCAN+rVV10's values differed by a median 0.013 eV (1%). But three of those searches ended with another path or site, and had values up to fourfold, or 1.5 eV, apart. RPBE has no dispersion term, so can put a state that dispersion binds, as it does a large adsorbed molecule, far too high. The methods' agreement is therefore also counted without it. A value “on a cluster” is a hybrid's on the slab, corrected to the named method on a cluster that is cut from it, and so isn't independent of that hybrid's."], "members": [{"member": "α-cristobalite SiO₂(101) with 4.9 single silanols per nm²", "note": "Its own record lists a doubt.", "r²SCAN+rVV10": -0.94, "HSE06-D3(BJ)": -0.88, "rev-vdW-DF2": -0.92, "RPBE": -0.3, "ωB97M-V on a cluster": -0.82}, {"member": "β-Si₃N₄(0001) with 6.0 NH₂ and 6.0 NH per nm²", "note": "In its adsorbed state a bond of the surface's own has already changed.", "r²SCAN+rVV10": -0.86, "HSE06-D3(BJ)": -0.8, "rev-vdW-DF2": -0.77, "RPBE": -0.12, "ωB97M-V on a cluster": -0.78}], "agreement": {"margin": 0.03, "all methods but RPBE and ωB97M-V on a cluster": {"on_each_member's_sign": {"agree": 2, "disagree": 0}, "on_each_pair's_order": {"agree": 1, "disagree": 0}}, "all methods": {"on_each_member's_sign": {"agree": 2, "disagree": 0}, "on_each_pair's_order": {"agree": 1, "disagree": 0}}, "HSE06-D3(BJ) against r²SCAN+rVV10": {"on_each_member's_sign": {"agree": 2, "disagree": 0}, "on_each_pair's_order": {"agree": 1, "disagree": 0}, "mean_difference": 0.06, "mean_absolute_difference_as_percent_of_the_mean_size": 6.7, "mean_absolute_difference_in_changes_between_members_as_percent_of_their_mean_size": 0.0}, "rev-vdW-DF2 against r²SCAN+rVV10": {"on_each_member's_sign": {"agree": 2, "disagree": 0}, "on_each_pair's_order": {"agree": 1, "disagree": 0}, "mean_difference": 0.055, "mean_absolute_difference_as_percent_of_the_mean_size": 6.1, "mean_absolute_difference_in_changes_between_members_as_percent_of_their_mean_size": 87.5}, "RPBE against r²SCAN+rVV10": {"on_each_member's_sign": {"agree": 2, "disagree": 0}, "on_each_pair's_order": {"agree": 1, "disagree": 0}, "mean_difference": 0.69, "mean_absolute_difference_as_percent_of_the_mean_size": 76.7, "mean_absolute_difference_in_changes_between_members_as_percent_of_their_mean_size": 125.0}, "ωB97M-V on a cluster against r²SCAN+rVV10": {"on_each_member's_sign": {"agree": 2, "disagree": 0}, "on_each_pair's_order": {"agree": 1, "disagree": 0}, "mean_difference": 0.1, "mean_absolute_difference_as_percent_of_the_mean_size": 11.1, "mean_absolute_difference_in_changes_between_members_as_percent_of_their_mean_size": 50.0}}}, {"quantity": "the reaction energy, in eV"}]}